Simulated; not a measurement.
{"formula": "BaF2", "space_group": "Fm-3m", "property": "relaxed structure and ground state", "method": {"name": "r²SCAN0", "program": "dft", "in_general": "The crystal is relaxed with density functional theory in a plane-wave PAW code, using r²SCAN0, a hybrid of r²SCAN with a quarter of exact exchange, with spin. DFT starts from a learned potential's guess (PET-MAD or PET-OMat) where that lies near the starting structure, and from the starting structure too where the guess goes far. A few collinear magnetic orders are tried wherever a moment survives, and the relaxation keeps the starting symmetry unless such an order lowers it. All this is at 0 K, for perfectly ordered crystals, without zero-point energy, spin–orbit coupling, a Hubbard U or long-range dispersion forces. Here r²SCAN relaxes each crystal first and searches its magnetic orders. r²SCAN0 then relaxes it again on a coarser k-mesh, and its energy is corrected to the usual mesh by the change that r²SCAN shows between the two. In HSE06, where we tested it, that leaves an error of about 2 meV per atom in an insulator, and up to 20 in a metal. Where both functionals give a crystal no moments and a gap of over 0.15 eV, and r²SCAN shows that the coarser mesh displaces its structure, that is corrected in the same way."}, "values": {"volume_Å3_per_atom": 19.62, "density_g_per_cm3": 4.95, "formation_energy_eV_per_atom": -4.276, "band_gap_eV": 9.89, "least_direct_gap_eV": 10.02, "magnetic_order": "none"}, "structure": {"cell": {"a": 6.175}, "sites": [["Ba", "4a", 0, 0, 0], ["F", "8c", 0.25, 0.25, 0.25]], "relaxed_in": "r²SCAN0", "starting_structure": "a measured one from the Crystallography Open Database", "before_relaxation": {"space_group": "Fm-3m", "cell": {"a": 6.2}, "sites": [["Ba", "4a", 0, 0, 0], ["F", "8c", 0.25, 0.25, 0.25]]}}, "measured": ["Measured at an unlisted temperature: a = 6.200 Å (Wyckoff, Crystal Structures, volume 1, 1963; COD 9009004). The relaxed volume is 1.2% smaller."], "notes_on_the_results": {"notes": ["Relaxed BaF₂: space group Fm-3m, 3 atoms in the primitive cell, 19.62 Å³ per atom, 4.95 g/cm³", "Neighbours: Ba has 8 F at 2.67 Å [BaF₈ cube]. F has 4 Ba at 2.67 Å.", "Formation energy: −4.276 eV per atom, from bcc Ba (space group Im-3m) and F₂ molecules.", "Magnetism: no moments.", "r²SCAN had relaxed the crystal to 19.81 Å³ per atom.", "Band gap (r²SCAN0): 9.89 eV, indirect, from a point near k = (0.46, 0.46, 0) to Γ. The least direct gap is 10.02 eV, at Γ. On this structure r²SCAN's gap is 7.45 eV, and its least direct gap is 7.56 eV. Here k is in the reciprocal axes of the conventional cell."]}, "run_times": {"this_calculation": ["r²SCAN single point, 4 runs (3 atoms): from 1 s (4×4×4 k-mesh) to 3 s (6×6×6 k-mesh, spin-polarised) on 4 vCPUs (Intel Xeon), summing to 8 s.", "r²SCAN relaxation (3 atoms, 6×6×6 k-mesh, 4 steps): 3 s on 4 vCPUs (Intel Xeon).", "r²SCAN0 relaxation (3 atoms, 4×4×4 k-mesh, 4 steps): 36 s on 16 vCPUs (Intel Xeon).", "r²SCAN single point with band energies, 2 runs (3 atoms, 6×6×6 k-mesh): 1 s (bands at 11 k-points) and 2 s (bands at 46 k-points) on 4 vCPUs (AMD EPYC).", "r²SCAN0 single point with band energies (3 atoms, 5×5×5 k-mesh, bands at 2 k-points): 8 s on 16 vCPUs (Intel Xeon).", "Together these used 13 vCPU-minutes."]}}